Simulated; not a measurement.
{"formula": "KSO2Br", "space_group": "Pmmn", "property": "orbital make-up of the electronic states", "method": {"name": "r²SCAN+rVV10, with Löwdin's projections of the states", "program": "our DFT code", "known_error": "In our tests on 61 crystals, our DFT code and VASP agreed within 0.05 eV on a centre and 1 point on a share nine times in ten, but another choice of orbitals often changes a share by 10 to 60% of itself, and typically moves a centre by 0.1 eV, or by 0.3 for an early metal's d and 0.7 for a metal's p."}, "notes": ["Our DFT code projects the states on free atoms' orbitals, made orthogonal by Löwdin's method, and our own script averages over energy, so counts and shares are approximate.", "A shell's centre is the mean energy of the middle 80% of its filled states, over all its element's atoms, and its marks are the means around their 10% and 90% points. Its count includes its share of the bonds, so a formally empty shell has one too.", "What a shell has below the lowest energy that is counted, as in the 2s bands of N, O and F, is left out, so its count can be short.", "Energies are from the valence-band top, and states are counted down to −12 eV, or −17 for K 3p. A shell may have gaps between its marks, so its centre is a mean and needn't be a level. Weight in a distant band can pull a mark far out, and the centre too.", "The shares of the highest filled and the lowest empty state are means over any states that are degenerate with them. Those within 0.3 eV can differ, since a flatter band nearby can outweigh that state.", "The rest of the states lies in shells that aren't named, such as most elements' outer s, or in no orbital, as between the atoms. Most metals' empty p shells aren't projected on, so their neighbours' counts and shares take in part of that weight.", "These states are calculated without spin–orbit coupling, which would split Br 4p.", "The remaining notes are on the crystal's structure and ground state.", "The gap in r²SCAN+rVV10 is typically 20 to 30% too narrow, by our tests."], "caution": "The crystal's structure or ground state is in some doubt; see the notes after the results.", "structure": {"origin_choice": 2, "cell": {"a": 5.247, "b": 5.739, "c": 7.229}, "sites": [["K", "2a", 0.25, 0.25, 0.2086], ["S", "2a", 0.25, 0.25, 0.7385], ["Br", "2b", 0.25, 0.75, 0.412], ["O", "4e", 0.25, 0.0383, 0.8522]], "relaxed_in": "r²SCAN+rVV10", "starting_structure": "a calculated one, made by putting other elements into a structure from the Materials Project or the Crystallography Open Database and relaxing it with the learned potential PET-OMat"}, "values": {"filled_shells": {"K 3p": {"electrons_per_atom": 6.0, "centre_eV": -12.39, "lower_mark_eV": -12.4, "upper_mark_eV": -12.3}, "S 3p": {"electrons_per_atom": 2.3, "centre_eV": -6.09, "lower_mark_eV": -7.4, "upper_mark_eV": -2.5}, "Br 4p": {"electrons_per_atom": 5.5, "centre_eV": -1.53, "lower_mark_eV": -3.2, "upper_mark_eV": -0.7}, "O 2p": {"electrons_per_atom": 4.7, "centre_eV": -4.2, "lower_mark_eV": -7.2, "upper_mark_eV": -2.0}}, "shares_within_0.3_eV_of_the_valence_band_top_percent": {"Br 4p": 61, "O 2p": 16, "S 3p": 10, "the rest": 13}, "shares_within_0.3_eV_of_the_conduction_band_bottom_percent": {"S 3p": 49, "O 2p": 35, "Br 4p": 8, "the rest": 7}, "shares_of_the_highest_filled_state_percent": {"Br 4p": 64, "O 2p": 14, "S 3p": 9, "the rest": 13}, "shares_of_the_lowest_empty_state_percent": {"S 3p": 52, "O 2p": 35, "Br 4p": 5, "the rest": 8}}, "ground_state": {"method": "r²SCAN+rVV10", "program": "our DFT code", "energy_above_hull_meV_per_atom": 50, "magnetic_order": "none"}, "notes_on_the_results": {"notes": ["The highest energy at which K 3p holds most of the states is −12.28 eV, and the next band begins 1.70 eV above that.", "The remaining notes are on the crystal's structure and ground state.", "The crystal's relaxation moved far from the starting structure.", "The crystal's relaxation began in space group P2_1/m with 10 atoms in the primitive cell, and ended within 0.03 Å of the higher symmetry of space group Pmmn."]}, "run_times": {"this_property": ["Our DFT code, r²SCAN+rVV10 single point with density of states (10 atoms, 100 k-points, 880-point k-mesh for the density of states): 23 s on 16 vCPUs (Intel Xeon)."]}}